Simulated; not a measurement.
{"formula": "NpCo2Ge2", "space_group": "I4/mmm", "property": "magnetic ground state among collinear orders", "method": {"name": "r²SCAN", "program": "dft", "known_error": "On compounds of Ce, Yb and the actinides in our tests, it told rightly whether a magnet has a net moment or is an antiferromagnet in 29 of 41, and gave moments to 30 of 43 that have no magnetic order."}, "notes": ["The moments are spins alone, and a site's is that within a sphere whose radius is about 0.4 of its atom's shortest bond.", "The values with spin–orbit coupling rest on a further run, with no atom moved and the spins started along c. All the others leave it out.", "A partly filled 5f shell has several states in r²SCAN, and a calculation can end in one that is up to 0.1 eV per atom above the lowest, with another gap and another ranking of the magnetic orders. In our tests, r²SCAN's volumes for metals with moments on uranium, plutonium or americium ran from 6% too small to 15% too large.", "The moments on neptunium are the spins alone, without the orbital moment, which opposes the spin and is usually as large or larger. The real moments on neptunium, and their order, may be quite different, and in many such metals they vanish.", "The fillings of the 5f orbitals in these states weren't compared, so some of the difference between them may not be a coupling of the spins.", "DFT can miss strong correlation in the 5f bands of neptunium, so the real states at the Fermi level may be quite different.", "r²SCAN can give a metal moments that are too large, or that the real one lacks, and can choose the wrong order."], "caution": "Some of these results are doubtful; see the notes after them.", "structure": {"cell": {"a": 4.082, "c": 9.753}, "sites": [["Np", "2a", 0, 0, 0], ["Co", "4d", 0, 0.5, 0.25], ["Ge", "4e", 0, 0, 0.3682]], "relaxed_in": "r²SCAN", "starting_structure": "a calculated one from the Materials Project"}, "values": {"magnetic_order": "antiferromagnetic", "kind_of_order_is_decided_in_this_method": true, "net_moment_μB_per_formula_unit": 0.0, "site_moments_μB": {"Np": [3.63, -3.63], "Co": [1.08, -1.08]}, "with_spin_orbit": {"sizes_of_spin_moments_μB": {"Np": 3.44, "Co": 1.08}}, "without_it_on_the_same_k_points": {"sizes_of_spin_moments_μB": {"Np": 3.63, "Co": 1.09}}, "list_of_orders_from_another_structure_or_filling": [{"order": "the ground state's order (spins opposed in all of the Np–Np pairs at 4.04 Å and half at 5.66 Å)", "energy_meV_per_magnetic_atom": -120}, {"order": "spins opposed in half of the Np–Np pairs at 4.04 Å and half at 5.66 Å", "energy_meV_per_magnetic_atom": -87}, {"order": "spins opposed in none of the Np–Np pairs at 4.04 Å and all at 5.66 Å", "energy_meV_per_magnetic_atom": -46}, {"order": "parallel spins on Np with Co opposed", "energy_meV_per_magnetic_atom": -0.7}, {"order": "parallel spins", "energy_meV_per_magnetic_atom": 0}]}, "ground_state": {"method": "r²SCAN", "program": "dft", "energy_above_hull_meV_per_atom": 0}, "notes_on_the_results": {"notes": ["By their coarse meshes of k-points, the list's energies can be several meV off.", "The runs in the list of orders had another structure, spin state or filling of the orbitals than the ground state, so their energies don't measure the coupling of its spins.", "Spins are opposed in half of the Co–Co pairs at 2.89 Å and in half of the Co–Np pairs at 3.18 Å.", "This is the lowest state found from nine collinear starts. The list's distances and energies, per Np or Co atom, are from rougher runs with fewer k-points, on the structure to which parallel spins first relaxed. With the two compared states relaxed and with the full k-points, this state lies 87 meV per Np or Co atom below parallel spins. The list leaves out further states, from −74 up.", "Parallel spins gain 46 meV per Np or Co atom by a distortion that changes the crystal's symmetry, to which an opposed order led, and the comparison allows for that. Much of that gain may come from another filling of the f orbitals, and not from the atoms' moves.", "In its magnetic order, a distortion strains the crystal by up to 1.6% and shifts atoms by up to 0.02 Å, which is averaged out in the structure that is given."]}}